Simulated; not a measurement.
{"formula": "Na4Pu3HfTe8", "space_group": "R-3m", "property": "electric field gradients and quadrupole couplings", "method": {"name": "r²SCAN+rVV10", "program": "dft", "known_error": "In our tests on 74 crystals, none a known magnet or with a U, 83 quadrupole couplings lay typically 10% from the measured ones, but small ones can be far off, and in four salts with nearly degenerate d orbitals Fe's Mössbauer splittings were mostly 1.6 to 3 times too large."}, "notes": ["The gradients are for atoms at rest. Vzz is the tensor's principal value of largest size. A coupling is the size of eQVzz/h, for the isotope's tabulated quadrupole moment Q (Stone, IAEA, INDC(NDS)-0833, 2021). A site's number counts its element's sites in the structure's order.", "Spin–orbit coupling is left out, which can move the gradients at and beside Pu, Hf and Te. In our tests it moved some heavy elements' by next to nothing, and Bi's in Bi₂Se₃ by over half.", "The gradients are those of the magnetic state, whose order, uneven filling of the orbitals or slight distortion can give a site a gradient or an asymmetry that the structure's symmetry forbids. Where it makes a site's atoms differ, the largest is given. An NQR line leaves out the hyperfine field of that order, which would split it.", "The remaining notes are on the crystal's structure and ground state.", "A partly filled 5f shell has several states in r²SCAN, and a calculation can end in one that is up to 0.1 eV per atom above the lowest, with another gap and another ranking of the magnetic orders. In our tests, r²SCAN's volumes for metals with moments on plutonium ran from 6% too small to 10% too large.", "The ground state's moments on plutonium are the spins alone, without the orbital moments that spin–orbit coupling brings. The real moments on plutonium, and their order, may be quite different, and in many such metals they vanish.", "r²SCAN+rVV10 can give a metal moments that are too large, or that the real one lacks, and can choose the wrong order."], "caution": "Some of these results are doubtful; see the notes after them.", "structure": {"cell": {"a": 8.873, "c": 22.134}, "sites": [["Na", "3a", 0, 0, 0], ["Na", "9e", 0.5, 0, 0], ["Pu", "9d", 0.5, 0, 0.5], ["Hf", "3b", 0, 0, 0.5], ["Te", "6c", 0, 0, 0.2486], ["Te", "18h", 0.1555, 0.8445, 0.5771]], "relaxed_in": "r²SCAN+rVV10", "starting_structure": "a calculated one from the Alexandria database"}, "values": {"sites": {"Na1": {"Vzz_1e21_V_per_m2": -0.03}, "Na2": {"Vzz_1e21_V_per_m2": -0.16, "asymmetry": 0.55, "Vzz_axis": "towards a neighbouring Te", "isotope": "23Na", "quadrupole_coupling_size_MHz": 0.396, "highest_NQR_line_MHz": 0.208}, "Pu": {"Vzz_1e21_V_per_m2": null}, "Hf": {"Vzz_1e21_V_per_m2": -3.63, "asymmetry": 0.0, "isotope": "177Hf", "quadrupole_coupling_size_MHz": 296, "highest_NQR_line_MHz": 63.5}, "Te1": {"Vzz_1e21_V_per_m2": 0.59, "asymmetry": 0.0}, "Te2": {"Vzz_1e21_V_per_m2": 12.4, "asymmetry": 0.05}}}, "ground_state": {"method": "r²SCAN+rVV10", "program": "dft", "energy_above_hull_meV_per_atom": 6, "magnetic_order": "ferromagnetic", "kind_of_order_is_decided_in_this_method": false}, "notes_on_the_results": {"notes": ["In 10²¹ V/m², Vzz comes out as +11.1 (asymmetry 0.85) at Pu. That isn't given as a value, since the f shell may be partly filled, and this calculation can't be relied on for which of its orbitals are filled.", "At Hf, Te1 and Te2, a coarser mesh of k-points may change the gradient by up to a quarter, or by 0.04 × 10²¹ V/m² where it is small.", "At Na1 the asymmetry comes out as 0.00, with Vzz along c, and 23Na's coupling and highest NQR line as 0.087 and 0.043 MHz. Only Vzz is given as a value, and it shows only that the gradient is near zero, since in a metal so small a one may be mostly the k-mesh's noise.", "Where the asymmetry is near 1, Vzz's sign and axis say little.", "The remaining notes are on the crystal's structure and ground state.", "The magnetic order is undecided, since the lowest states are too close to rank with confidence.", "The ground state's Fermi level lies about 0.1 eV above a gap of about 0.4 eV, with 1 electron between them for every 16 atoms. DFT can miss strong correlation in the 5f bands of plutonium, so the real states at the Fermi level may be quite different.", "Spin–orbit coupling takes the ground state's density of states at the Fermi level from 0.53 to 0.90 per eV per atom. So large a change may come from a sharp peak, and is then unreliable."]}, "run_times": {"this_property": ["r²SCAN+rVV10 single point with electric field gradients, 2 runs (16 atoms, spin-polarised): 2.8 min (6×6×6 k-mesh) and 3.6 min (7×7×7 k-mesh) on 16 vCPUs (Intel Xeon)."]}}